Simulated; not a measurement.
{"formula": "IrSiS", "space_group": "P2_1/c", "property": "point defect", "of": {"defect": "P on S's site"}, "method": {"name": "r²SCAN supercell at one k-point, searched from several starting structures in PBEsol, corrected for its size, and set against HSE06's band edges", "program": "VASP 6.6.1, with our DFT code for the band edges and the permittivity, and pydefect 0.10.1 for the correction", "known_error": "Twenty-four acceptors' levels were 0.26 eV from measured ones on average, and mostly too deep; formation energies were 0.5 eV off for Schottky and Frenkel pairs, nearly all in halides, and a like calculation of neutral oxygen vacancies was 0.8 eV off."}, "notes": ["Charges from +1 to −1 were calculated, in a supercell of 72 atoms whose images lie 11.2 Å apart. There, at one mean-value k-point, away from Γ, VASP relaxed eight defect structures with PBEsol, and then, with r²SCAN, the best at each charge that the defect held. A relaxation stops, often at its first step in the second functional, once it is predicted to gain under 4 meV more in the first or 8 meV in the second, and that gain is counted. One that runs out of steps may have up to 50 meV left. The size correction (after Kumagai and Oba) uses a static permittivity of 15.9 to 17.2 by axis.", "This method has missed carriers that trap themselves on low-spin Co in its oxides, so it may miss one on Ir here, and a level near a band edge may in truth be deeper.", "Only the nearest neighbours are listed, so longer bonds may be left out.", "The remaining notes are on the crystal's structure and ground state.", "The gap in r²SCAN is typically 20 to 30% too narrow, by our tests."], "caution": "Some of these results are doubtful; see the notes after them.", "values": {"host_band_gap_eV": 1.81, "stable_charges": [0, -1], "transition_levels": [{"charges": "0/-1", "above_valence_band_eV": 0.21, "below_conduction_band_eV": 1.61}], "formation_energy_with_fermi_level_at_valence_band_top_eV": {"0": 1.98, "-1": 2.19}, "formation_energy_with_fermi_level_in_mid_gap_eV": 1.28, "growth_for_these_energies": {"favours_the_defect": "most", "chemical_potentials_from_elements_at_0_K_eV": {"P": -1.38, "S": -0.7}, "in_equilibrium_with": ["solid SiS₂ from the Materials Project", "solid IrSi from the Materials Project", "solid IrPS (structure by analogy)"]}, "unpaired_electrons": {"0": 1, "-1": 0}}, "structure": {"cell": {"a": 5.861, "b": 5.896, "c": 5.954, "beta": 111.6}, "sites": [["Ir", "4e", 0.2283, 0.005, 0.2079], ["Si", "4e", 0.1606, 0.1304, 0.8164], ["S", "4e", 0.3392, 0.6126, 0.1355]], "relaxed_in": "r²SCAN", "starting_structure": "a guess, made by putting other elements into another crystal's structure, and relaxing or resizing it with learned potentials"}, "ground_state": {"method": "r²SCAN", "program": "our DFT code", "energy_above_hull_meV_per_atom": 0, "magnetic_order": "none"}, "notes_on_the_results": {"notes": ["Aligned by the mean electrostatic potential, HSE06's valence-band top lies 0.35 eV below r²SCAN's, and its conduction-band bottom 0.18 eV above r²SCAN's, whose gap is 1.28 eV with the supercell's settings. These values leave out spin–orbit coupling, which narrows the ground state's gap by 0.08 eV. Unless it is said below, a deep level stays put while those edges move, so its depth changes by that edge's shift.", "At a charge of 0 the hole has a wide orbital made of the band's own states, so that hole's energy is counted from the valence-band top, and moves with it from r²SCAN to HSE06.", "At a charge of −1, it has 1 Si at 2.27 Å and 3 Ir at 2.43 to 2.46 Å, where S had 1 Si at 2.27 Å and 3 Ir at 2.44 to 2.48 Å. At a charge of 0, with one unpaired electron, it has 1 Si at 2.27 Å and 3 Ir at 2.41 to 2.48 Å, where S had 1 Si at 2.27 Å and 3 Ir at 2.44 to 2.48 Å.", "The following capture's numbers are only for information, and aren't settled, since a carrier has a wide orbital, which so small a cell confines. At a charge of 0 the defect can capture an electron from the conduction-band bottom, which frees 1.61 eV. The atoms then move, by 0.5 amu^½ Å in mass-weighted distance, and give 0.06 eV to phonons, so the emission peaks at 1.54 eV. Of that relaxation, 0.03 eV is the correction for the cell's size, mostly for the ions' polarisation beyond it. The motion and its forces are only those within the cell. They relax too little within the cell for the phonons' energy to be told from noise, but by a classical estimate the band is 0.13 eV wide at half its height at 300 K. As it came, that energy is 42 meV, for a Huang–Rhys factor of 1.5, which is only for information. The two states' parabolas cross 9.5 eV up, which is the classical barrier to capture without light. Any error in HSE06's gap passes into these energies."]}, "run_times": {"this_property": ["Our DFT code, r²SCAN single point (12 atoms, 48 k-points): 5 s on 4 vCPUs (AMD EPYC).", "Our DFT code, HSE06 single point with band energies (12 atoms, 80 k-points, bands at 7 k-points): 2.7 min on 16 vCPUs (Intel Xeon).", "Our DFT code, r²SCAN single point with band energies (12 atoms, 96 k-points, bands at 4 k-points): 16 s on 4 vCPUs (Intel Xeon).", "Our DFT code, r²SCAN DFPT Γ-point phonons, permittivity and Born charges with their ground state (12 atoms, 128 k-points, further k-points of its own for the field's response): 1.7 min on 16 vCPUs (AMD EPYC).", "pydefect, finite-size charge corrections, 9 runs: 2 to 3 s each on 4 vCPUs (AMD EPYC), summing to 20 s.", "Its runs, timed or not, include those on the perfect crystal, and any on an element, but not those behind its hull of competing phases."]}}